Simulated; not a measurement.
{"formula": "Ti5Ru6Ga", "space_group": "Immm", "property": "Mössbauer parameters", "of": {"nucleus": "99Ru"}, "method": {"name": "r²SCAN", "program": "dft", "known_error": "In our tests its isomer shifts missed 11 measured ones by 0.06 mm/s on average, of a range of 1.9."}, "notes": ["The parameters are for atoms at rest. Velocities are for the γ ray of 89.4 keV. The coupling is eQVzz, for the excited level's tabulated quadrupole moment Q of +231 mb (Stone, IAEA, INDC(NDS)-0833, 2021). A site's number counts its element's sites in the structure's order.", "The isomer shift is against Ru metal, from the density at the nucleus by a straight line that is fitted to the measured shifts of 11 sites. Four of those are complex ions, which we calculated in salts of our own choice. We haven't compared this nucleus's calculated couplings with measured ones."], "structure": {"cell": {"a": 4.316, "b": 6.12, "c": 12.939}, "sites": [["Ti", "2a", 0, 0, 0], ["Ti", "4i", 0, 0, 0.3393], ["Ti", "4j", 0.5, 0, 0.1684], ["Ru", "4h", 0, 0.2551, 0.5], ["Ru", "8l", 0, 0.248, 0.1683], ["Ga", "2d", 0.5, 0, 0.5]], "relaxed_in": "r²SCAN", "starting_structure": "a calculated one from the Alexandria database"}, "values": {"sites": {"Ru1": {"isomer_shift_mm_per_s": -0.15, "quadrupole_coupling_mm_per_s": 0.24, "Vzz_1e21_V_per_m2": 3.06, "asymmetry": 0.49, "Vzz_axis": "along c"}, "Ru2": {"isomer_shift_mm_per_s": -0.07, "quadrupole_coupling_mm_per_s": -0.15, "Vzz_1e21_V_per_m2": -1.98, "asymmetry": 0.42, "Vzz_axis": "along its bonds to Ga and Ti"}}, "mean_isomer_shift_mm_per_s": -0.09}, "ground_state": {"method": "r²SCAN", "program": "dft", "energy_above_hull_meV_per_atom": 0, "magnetic_order": "none"}, "notes_on_the_results": {"notes": ["By Löwdin's projections, Ru1's d orbitals hold 7.47 electrons, and dxy + dx²−y² − (dxz + dyz)/2 − dz² is +0.03, with z along the axis of Vzz; Ru2's d orbitals hold 7.44 electrons, and dxy + dx²−y² − (dxz + dyz)/2 − dz² is −0.02, with z along the axis of Vzz. These counts move charge from anions to cations, so they compare only between sites with like neighbours, and to about 0.03 electron. A positive imbalance makes Vzz more positive, but uneven p orbitals, which aren't counted, often outweigh it."]}, "run_times": {"this_property": ["r²SCAN single point with electric field gradients, 2 runs (12 atoms): 9 s (540 k-points) and 17 s (1,125 k-points) on 16 vCPUs (AMD EPYC).", "r²SCAN single point (12 atoms, 540 k-points): 12 s on 16 vCPUs (AMD EPYC).", "Together these used 10 vCPU-minutes."]}}